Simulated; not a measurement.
{"formula": "AgBF4", "space_group": "Pnma", "property": "Seebeck coefficient against doping and temperature", "of": {"carriers": "electrons"}, "method": {"name": "Boltzmann equation at a constant relaxation time, on r²SCAN's bands with spin–orbit coupling", "program": "The DFT code and BoltzTraP2 26.3.1", "known_error": "In our only tests with gaps over 1 eV in r²SCAN, on three oxides and TiCoSb, whose gaps reach 2.2 eV, it fell short of all 14 measured coefficients, typically by a third. Our checks add no k-points between the lines that a note describes, so a value can occasionally be off by several times what they show, above all where many bands cross near an edge, as in a supercell."}, "notes": ["Each mass is that of one parabolic band with as many electrons and the same conductivity or Seebeck coefficient.", "The values without an axis are for grains of all orientations side by side.", "While one sign of carrier conducts, the coefficient depends on how the relaxation time changes with energy, and not on its length. The second set of values has scattering in proportion to the density of states, which in doped crystals missed measurements by more, nearly always falling short, and sometimes had the wrong sign.", "The highest power factor is sought among the dopings of 10¹⁷ to 10²¹ per cm³ that give the coefficient the carriers' own sign, and leave the Fermi level within 0.5 eV of the gap.", "Doping only moves the Fermi level in the static crystal's bands, which is crude at 10²¹ per cm³. Phonon drag and polarons are left out, and whether the crystal can be so doped or so heated isn't calculated.", "The remaining notes are on the crystal's structure and ground state.", "r²SCAN puts Cu's and Ag's filled d levels too high, so such a compound's gap is typically 1 to 2 eV too narrow, and can close."], "values": {"net_doping_per_cm3": [1e+18, 1e+19, 1e+20, 1e+21], "seebeck_coefficient_microvolt_per_K": {"300 K": [-431, -239, -83, null], "600 K": [-522, -325, -145, null], "900 K": [-575, -378, -190, null]}, "seebeck_coefficient_with_scattering_by_density_of_states_microvolt_per_K": {"300 K": [-386, -197, null, null], "600 K": [-475, -280, -107, null], "900 K": [-526, -330, -146, null]}, "seebeck_coefficient_by_axis_microvolt_per_K": {"a": {"300 K": [null, null, null, null], "600 K": [null, null, -145, null], "900 K": [-575, -378, -190, null]}, "b": {"300 K": [-432, -239, -83, null], "600 K": [-522, -325, -145, null], "900 K": [-575, -378, -190, null]}, "c": {"300 K": [null, null, null, null], "600 K": [null, null, null, null], "900 K": [null, null, -190, null]}}, "conductivity_over_relaxation_time_1e18_per_ohm_m_s": {"300 K": [null, null, 4.4, null], "600 K": [null, 0.44, 4.3, null], "900 K": [0.043, 0.43, 4.2, null]}, "conductivity_over_relaxation_time_by_axis_1e18_per_ohm_m_s": {"a": {"300 K": [null, null, 4.4, null], "600 K": [null, null, 4.3, null], "900 K": [0.043, 0.43, 4.3, null]}, "b": {"300 K": [0.045, 0.45, 4.4, null], "600 K": [0.044, 0.44, 4.3, null], "900 K": [0.043, 0.43, 4.2, null]}, "c": {"300 K": [null, null, null, null], "600 K": [null, null, null, null], "900 K": [null, null, 4.2, null]}}, "fermi_level_above_the_conduction_band_bottom_eV": {"300 K": [-0.06, 0.0, 0.12, null], "600 K": [-0.18, -0.06, 0.1, null], "900 K": [-0.32, -0.14, 0.07, null]}, "conductivity_mass_in_electron_masses": {"300 K": [null, null, 0.64, null], "600 K": [null, 0.64, 0.65, null], "900 K": [0.66, 0.66, 0.67, null]}, "seebeck_mass_in_electron_masses": {"300 K": [0.62, 0.62, 0.62, null], "600 K": [0.62, 0.62, 0.63, null], "900 K": [0.63, 0.63, 0.63, null]}, "highest_power_factor_over_relaxation_time_1e10_W_per_m_K2_s": {"300 K": null, "600 K": null, "900 K": 16}, "doping_at_that_power_factor_per_cm3": {"300 K": null, "600 K": null, "900 K": 2e+20}, "seebeck_coefficient_at_that_power_factor_microvolt_per_K": {"300 K": null, "600 K": null, "900 K": -136}, "gap_of_these_bands_eV": 3.58}, "structure": {"cell": {"a": 8.016, "b": 5.25, "c": 6.709}, "sites": [["Ag", "4c", 0.1791, 0.25, 0.1675], ["B", "4c", 0.0665, 0.25, 0.6847], ["F", "4c", 0.2008, 0.25, 0.5523], ["F", "4c", 0.4153, 0.25, 0.9164], ["F", "8d", 0.0768, 0.0321, 0.8076]], "relaxed_in": "r²SCAN", "starting_structure": "a measured one from the Crystallography Open Database"}, "ground_state": {"method": "r²SCAN", "program": "dft", "energy_above_hull_meV_per_atom": 0, "magnetic_order": "none"}, "notes_on_the_results": {"notes": ["The bands have a gap of 3.58 eV, against a gap of 3.70 eV without spin–orbit coupling.", "Within 0.3 eV of their bottom, the conduction bands have minima at Γ (one valley).", "The sums count the calculated bands' states within 1.2 eV of the band edges, with BoltzTraP2's limit on the Fermi function's argument (fd._FD_XMAX) set to 60. For the second set, our script finds the mean squared velocity at each energy in bins of 0.005 meV, on up to eight randomly shifted k-meshes.", "BoltzTraP2 interpolated the bands from 275 k-points that symmetry leaves distinct, and misses further points near the edges by about 1 meV. The crystal's lattice planes lie up to 8.0 Å apart, so each k-point near a band edge was put on a line of 12 across the zone, at right angles to those planes. As a check, the sums were repeated with lines of half as many, and with a Fourier series that is smoother from one line to the next, each time with other random shifts. That changes the given tables of Seebeck coefficients and conductivities by 5% or less, with a coefficient's size taken as at least 86 μV/K and at most 500. Any that it changes by over 5%, or doesn't give, is null, as is an axis's coefficient wherever its conductivity is. So is any mass or power factor that rests on one, or itself changes by over 10%, or whose best doping isn't settled.", "A Seebeck coefficient is also null where the Fermi level would lie over 0.5 eV beyond the gap, which wasn't calculated."]}, "run_times": {"this_property": ["r²SCAN+SOC single point with band energies, 4 runs (24 atoms, 36 k-points): from 23 s (bands at 36 k-points) to 2.2 min (bands at 199 k-points) on 16 vCPUs, summing to 3.5 min.", "BoltzTraP2, band interpolation and Boltzmann transport, 3 runs (24 atoms, 22 bands): from 18 s (182 irreducible k-points) to 25 s (275 irreducible k-points) on 4 vCPUs (AMD EPYC), summing to 64 s.", "BoltzTraP2, band interpolation and search for valleys (24 atoms, 22 bands, 82 irreducible k-points): 4 s on 4 vCPUs (AMD EPYC).", "Together these used 60 vCPU-minutes."]}}